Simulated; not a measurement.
{"material": "amorphous SiO₂/largely crystalline HfO₂ with an oxide layer of 75% Y and 25% Mg", "family": "dipole layers between amorphous silica and largely crystalline hafnia", "design": {"dopant": "Mg", "codopant": "Y", "share": 75}, "added_cations_1e14_per_cm2": {"Mg": 1.81, "Y": 5.44}, "method": "Learned potentials made this structure. NEP89 quenched the two films, and PET-MAD relaxed them, and then, with every mass set to 25 u, melted the middle of the stack at 5000 K, held it at 3200 K for 4.5 ps, cooled it to 1400 K in 9 ps and then to 100 K, and relaxed it. r²SCAN at 500 eV (PAW, Γ point, dipole correction) then relaxed it for up to 12 steps, towards 0.12 eV/Å. Atoms tagged 0 stayed where the potentials put them, and those tagged 2 moved as one body. The undoped stacks' and crystalline oxides' values were calculated beforehand in the DFT code, with the same PAW files. A threshold shift is the vacuum step of a blank, which is the same stack with a layer of HfO₂, less this stack's.", "check_against_measurements": "This method missed its check: for six elements, differences between mean shifts were 0.32 V off, where 0.25 was allowed and predicting no change gives 0.44. That supports a large change's direction, and not its size. The other quantities are unchecked. Measured with Y alone, in other stacks: −0.14 V for 0.1 nm of its oxide, and −0.22 V for 0.7 nm (Zheng et al., IEEE Transactions on Electron Devices, 2022).", "limits": "There is no silicon channel, gate metal or fixed charge, and the layer was put at the interface by hand. The potentials have no explicit long-range electrostatics. PET-MAD's energies favour large dipoles more than r²SCAN's do, so it probably exaggerates differences between layers. The slab's free faces can set its gap. The melt's height is fixed by an assumed volume for each oxide, which the added thickness mostly repeats.", "note": "This is one small glass. Its step scatters from glass to glass by 0.6 to 1.2 V, depending on the layer, so only the mean of many is a prediction. A state's shares are as the DFT code divides it among the atoms, and another division would give other shares.", "zero_of_the_shifts": "The blank only adds HfO₂ to HfO₂, which should shift nothing, yet its vacuum step lies 0.26 ± 0.05 V from that of the stack with no layer, for an unknown cause. So the zero of these shifts is unsure by about that much, and those from the blank were mostly more negative than the measured ones.", "threshold_shift_of_all_cells_V": {"mean": -0.417, "standard_error": 0.074, "cells": 127, "mean_from_the_stack_with_no_layer": -0.151}, "r2SCAN": {"vacuum_step_hafnia_less_silica_eV": -1.643, "slab_gap_eV": 3.851, "highest_filled_state_shares": {"Si": 0.03, "O": 0.95, "Hf": 0.0, "Y": 0.02, "Mg": 0.0}, "lowest_empty_state_shares": {"Si": 0.0, "O": 0.42, "Hf": 0.56, "Y": 0.02, "Mg": 0.0}, "threshold_shift_V": 0.027, "largest_force_left_eV_per_angstrom": 0.064, "dopants": {"Mg": {"effective_coordination_number": 4.13, "oxygen_bond_angstrom": 2.069, "share_of_its_oxygens_on_Si": 0.56, "share_of_its_oxygens_on_Hf": 0.67}, "Y": {"effective_coordination_number": 5.03, "oxygen_bond_angstrom": 2.255, "share_of_its_oxygens_on_Si": 0.52, "share_of_its_oxygens_on_Hf": 0.66}}, "Si_O_Si_bridges": 40, "oxygens_on_one_Si": 16, "O_O_bonds": 0}, "structure_from_the_learned_potentials": {"cell_angstrom": [10.5, 10.5, 29.0], "elements": "Si O Si O O O O O O Si O O O O Si Si O Si O Si O O O O Si O Si Si O O Si O O Si Si Si O O O Si O Si O O O Si Si Si Si O O O O O O O O O O O Si Si O O Si O O Si O O O O Hf O O O O O O O O O O O Hf Hf Hf O Hf O O O O O Hf Hf O O Hf O Hf O O O Hf O O O O Hf Hf O O Hf O O O O Hf Hf O O Hf Hf O O Hf O O Hf O O O Hf Hf O O O Hf O Hf O Hf O O Y O Y Mg Mg Y O O Y O Y O Y O O O O O", "tags": "1110101011001010111000011000011000001001101011011110011011100010000111001111212221121112122211122121222212112221222121112112111221111221122122221111111111111111111", "positions_angstrom": [[4.897, 1.092, 14.062], [10.444, 0.498, 10.19], [3.631, 9.091, 11.704], [9.895, 1.526, 6.233], [9.196, 4.195, 11.828], [2.95, 8.216, 5.511], [5.749, 10.242, 14.23], [3.954, 6.67, 8.936], [7.166, 5.844, 12.879], [10.375, 3.027, 12.09], [7.539, 0.433, 5.464], [5.524, 9.154, 5.436], [2.543, 8.392, 10.664], [8.316, 4.594, 7.876], [6.335, 9.339, 10.778], [4.426, 3.384, 8.759], [4.347, 4.459, 12.747], [6.998, 5.252, 8.617], [0.893, 2.724, 10.815], [0.412, 2.685, 6.776], [1.203, 8.597, 7.422], [1.874, 0.763, 8.4], [1.94, 2.366, 6.36], [6.367, 6.626, 7.902], [0.527, 7.449, 13.493], [10.326, 4.081, 6.211], [7.068, 9.426, 5.906], [8.041, 10.284, 8.506], [0.317, 2.795, 8.405], [5.988, 8.138, 9.784], [1.318, 3.925, 14.812], [9.375, 7.399, 7.456], [2.1, 6.208, 7.005], [9.219, 7.242, 5.839], [4.06, 9.236, 6.166], [2.875, 1.327, 7.21], [0.898, 3.555, 13.294], [3.12, 4.274, 8.43], [8.546, 5.795, 5.514], [7.65, 4.784, 11.726], [4.707, 1.811, 12.626], [1.636, 7.568, 6.232], [7.264, 9.004, 12.052], [5.764, 4.244, 8.406], [7.38, 5.371, 10.202], [4.984, 3.236, 11.881], [8.265, 1.59, 6.342], [5.171, 7.637, 8.49], [1.28, 7.391, 10.544], [4.48, 3.081, 10.354], [7.509, 10.282, 10.027], [0.289, 7.352, 5.306], [3.415, 0.221, 6.167], [0.888, 6.803, 12.023], [4.872, 9.976, 11.042], [9.588, 9.929, 8.17], [10.455, 8.955, 13.298], [2.116, 2.823, 15.728], [9.616, 1.694, 12.588], [7.849, 1.303, 7.92], [10.303, 8.498, 8.22], [2.657, 5.803, 8.48], [1.579, 6.082, 9.643], [7.112, 9.356, 7.538], [8.732, 4.411, 6.333], [4.313, 8.902, 7.717], [8.168, 8.371, 5.305], [0.794, 1.659, 9.496], [2.805, 10.081, 12.628], [0.003, 8.121, 9.814], [4.19, 2.051, 7.856], [7.878, 3.098, 5.84], [3.039, 6.796, 15.914], [4.703, 4.169, 16.483], [1.128, 3.289, 19.194], [8.456, 8.688, 19.398], [0.728, 4.285, 23.694], [3.967, 2.956, 18.66], [4.23, 4.285, 23.694], [0.729, 9.534, 23.695], [9.481, 1.876, 21.685], [4.186, 0.744, 20.074], [5.585, 2.27, 15.017], [7.729, 9.533, 23.694], [9.269, 0.098, 19.162], [4.035, 2.241, 16.586], [2.5, 6.72, 19.545], [4.231, 9.534, 23.694], [2.491, 1.927, 19.611], [5.98, 9.851, 21.875], [5.978, 1.878, 21.685], [9.481, 9.85, 21.874], [3.512, 8.416, 19.212], [2.466, 8.714, 16.528], [9.314, 5.648, 16.115], [2.479, 8.383, 23.265], [4.226, 7.093, 23.632], [0.587, 5.684, 20.084], [9.48, 3.134, 23.267], [9.407, 2.123, 18.565], [4.23, 5.718, 22.164], [7.732, 4.284, 23.695], [7.732, 7.092, 23.635], [4.231, 1.844, 23.642], [9.568, 6.992, 19.254], [2.479, 4.603, 21.876], [0.916, 8.034, 19.181], [8.23, 10.491, 17.276], [9.48, 4.598, 21.872], [5.98, 3.133, 23.268], [9.48, 8.383, 23.266], [7.492, 0.656, 20.009], [0.73, 7.092, 23.639], [4.231, 0.472, 22.169], [2.474, 7.129, 21.681], [4.215, 5.696, 20.06], [0.73, 1.843, 23.64], [0.032, 0.277, 15.327], [5.117, 4.862, 18.365], [9.357, 9.284, 16.175], [2.482, 1.881, 21.687], [5.495, 1.026, 17.473], [9.806, 3.801, 19.579], [2.48, 3.135, 23.269], [0.89, 0.455, 19.981], [2.903, 5.973, 17.708], [2.051, 9.516, 18.348], [5.981, 4.601, 21.877], [5.981, 7.127, 21.683], [5.876, 1.724, 19.363], [5.889, 6.607, 17.981], [9.562, 7.448, 17.14], [6.494, 3.568, 19.034], [7.731, 0.468, 22.167], [0.729, 5.72, 22.165], [7.873, 6.096, 20.065], [2.411, 1.017, 17.726], [7.73, 1.842, 23.637], [0.731, 0.471, 22.168], [9.467, 5.083, 18.147], [7.732, 5.718, 22.165], [9.483, 7.126, 21.683], [5.98, 8.384, 23.265], [2.481, 9.855, 21.878], [4.385, 7.849, 12.461], [9.352, 10.281, 11.821], [7.658, 8.859, 15.283], [6.357, 7.956, 13.744], [3.471, 6.197, 13.101], [6.607, 10.499, 16.085], [1.929, 9.953, 14.513], [3.575, 0.856, 15.021], [2.026, 7.668, 14.185], [0.367, 1.828, 16.823], [10.091, 6.598, 14.478], [5.885, 4.534, 14.595], [6.618, 3.491, 11.979], [6.359, 7.777, 19.609], [2.224, 5.271, 14.807], [7.542, 5.227, 15.698], [0.127, 10.051, 17.731], [10.435, 3.961, 15.724], [4.694, 6.585, 14.831]]}, "structure_after_r2SCAN": {"cell_angstrom": [10.5, 10.5, 29.0], "elements": "Si O Si O O O O O O Si O O O O Si Si O Si O Si O O O O Si O Si Si O O Si O O Si Si Si O O O Si O Si O O O Si Si Si Si O O O O O O O O O O O Si Si O O Si O O Si O O O O Hf O O O O O O O O O O O Hf Hf Hf O Hf O O O O O Hf Hf O O Hf O Hf O O O Hf O O O O Hf Hf O O Hf O O O O Hf Hf O O Hf Hf O O Hf O O Hf O O O Hf Hf O O O Hf O Hf O Hf O O Y O Y Mg Mg Y O O Y O Y O Y O O O O O", "tags": "1110101011001010111000011000011000001001101011011110011011100010000111001111212221121112122211122121222212112221222121112112111221111221122122221111111111111111111", "positions_angstrom": [[4.893, 1.088, 13.969], [10.447, 0.498, 10.189], [3.64, 9.092, 11.632], [9.895, 1.526, 6.233], [9.19, 4.23, 11.745], [2.95, 8.216, 5.511], [5.698, 10.215, 14.151], [3.954, 6.67, 8.936], [7.159, 5.844, 12.826], [10.36, 3.061, 12.03], [7.539, 0.433, 5.464], [5.524, 9.154, 5.436], [2.535, 8.406, 10.601], [8.316, 4.594, 7.876], [6.338, 9.316, 10.744], [4.426, 3.384, 8.759], [4.349, 4.452, 12.692], [6.989, 5.265, 8.585], [0.906, 2.718, 10.794], [0.412, 2.685, 6.776], [1.203, 8.597, 7.422], [1.874, 0.763, 8.4], [1.94, 2.366, 6.36], [6.35, 6.621, 7.847], [0.537, 7.485, 13.416], [10.326, 4.081, 6.211], [7.068, 9.426, 5.906], [8.041, 10.284, 8.506], [0.317, 2.795, 8.405], [6.012, 8.106, 9.758], [1.316, 3.995, 14.714], [9.375, 7.399, 7.456], [2.1, 6.208, 7.005], [9.219, 7.242, 5.839], [4.06, 9.236, 6.166], [2.875, 1.327, 7.21], [0.882, 3.621, 13.208], [3.12, 4.274, 8.43], [8.546, 5.795, 5.514], [7.647, 4.806, 11.663], [4.729, 1.8, 12.538], [1.636, 7.568, 6.232], [7.256, 8.987, 12.022], [5.764, 4.244, 8.406], [7.366, 5.418, 10.163], [4.992, 3.237, 11.831], [8.265, 1.59, 6.342], [5.17, 7.627, 8.47], [1.282, 7.397, 10.501], [4.457, 3.059, 10.332], [7.503, 10.282, 10.019], [0.289, 7.352, 5.306], [3.415, 0.221, 6.167], [0.908, 6.806, 11.975], [4.877, 9.971, 10.959], [9.588, 9.929, 8.17], [10.461, 8.986, 13.223], [2.107, 2.878, 15.607], [9.573, 1.755, 12.557], [7.849, 1.303, 7.92], [10.303, 8.498, 8.22], [2.657, 5.803, 8.48], [1.565, 6.074, 9.624], [7.112, 9.356, 7.538], [8.732, 4.411, 6.333], [4.313, 8.902, 7.717], [8.168, 8.371, 5.305], [0.799, 1.653, 9.484], [2.831, 10.103, 12.548], [-0.009, 8.118, 9.805], [4.19, 2.051, 7.856], [7.878, 3.098, 5.84], [3.054, 6.858, 15.795], [4.686, 4.196, 16.325], [1.072, 3.35, 18.935], [8.395, 8.785, 19.182], [0.678, 4.396, 23.515], [3.94, 3.038, 18.517], [4.179, 4.397, 23.515], [0.679, 9.646, 23.516], [9.431, 1.987, 21.506], [4.125, 0.826, 19.907], [5.625, 2.242, 14.923], [7.679, 9.644, 23.515], [9.219, 0.204, 18.994], [4.006, 2.283, 16.454], [2.454, 6.776, 19.372], [4.18, 9.645, 23.516], [2.442, 2.023, 19.44], [5.93, 9.962, 21.696], [5.928, 1.989, 21.506], [9.43, 9.962, 21.695], [3.495, 8.459, 19.051], [2.47, 8.779, 16.413], [9.295, 5.716, 16.003], [2.428, 8.495, 23.086], [4.176, 7.205, 23.453], [0.549, 5.753, 19.912], [9.43, 3.245, 23.088], [9.346, 2.223, 18.422], [4.18, 5.83, 21.985], [7.681, 4.396, 23.516], [7.682, 7.204, 23.456], [4.181, 1.955, 23.463], [9.524, 7.096, 19.09], [2.429, 4.714, 21.697], [0.889, 8.115, 19.046], [8.252, 10.641, 17.094], [9.43, 4.709, 21.693], [5.93, 3.245, 23.089], [9.43, 8.494, 23.087], [7.437, 0.744, 19.842], [0.679, 7.203, 23.46], [4.181, 0.583, 21.99], [2.424, 7.241, 21.502], [4.177, 5.768, 19.889], [0.68, 1.954, 23.462], [0.047, 0.353, 15.191], [5.068, 4.933, 18.192], [9.372, 9.377, 16.037], [2.431, 1.992, 21.508], [5.47, 1.068, 17.358], [9.772, 3.889, 19.425], [2.429, 3.247, 23.09], [0.842, 0.574, 19.822], [2.841, 5.989, 17.557], [2.042, 9.584, 18.217], [5.931, 4.713, 21.698], [5.93, 7.238, 21.504], [5.825, 1.824, 19.217], [5.782, 6.7, 17.774], [9.559, 7.53, 16.994], [6.458, 3.662, 18.868], [7.681, 0.58, 21.988], [0.679, 5.832, 21.986], [7.811, 6.214, 19.889], [2.396, 1.082, 17.577], [7.679, 1.954, 23.458], [0.681, 0.582, 21.989], [9.407, 5.175, 18.015], [7.682, 5.829, 21.986], [9.433, 7.238, 21.504], [5.929, 8.495, 23.086], [2.43, 9.966, 21.699], [4.388, 7.844, 12.375], [9.318, 10.328, 11.812], [7.677, 8.941, 15.168], [6.361, 7.941, 13.708], [3.474, 6.188, 13.013], [6.62, 10.62, 15.951], [1.929, 10.002, 14.417], [3.558, 0.907, 14.91], [2.024, 7.717, 14.108], [0.34, 1.909, 16.703], [10.082, 6.629, 14.367], [5.919, 4.531, 14.485], [6.621, 3.506, 11.912], [6.293, 7.86, 19.407], [2.237, 5.327, 14.688], [7.516, 5.307, 15.615], [0.11, 10.128, 17.599], [10.441, 4.046, 15.636], [4.703, 6.61, 14.732]]}, "run_times": ["melt and quench of 2 cells with the learned potential PET-MAD, 64 runs (163 atoms): 2,088 to 6,359 s each on 4 vCPUs (AMD EPYC, Intel Xeon).", "r²SCAN relaxation, 127 runs (163 atoms): 118 to 863 s each on 16 vCPUs (AMD EPYC, Intel Xeon).", "HSE06 single point, 4 runs (163 atoms): 732 to 803 s each on 16 vCPUs (AMD EPYC, Intel Xeon)."]}